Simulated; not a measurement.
{"formula": "Ta6CoRu5", "space_group": "C2/m", "property": "electric field gradients and quadrupole couplings", "method": {"name": "r²SCAN", "program": "dft", "known_error": "In our tests on 74 crystals, none a known magnet or with a U, 83 quadrupole couplings lay typically 10% from the measured ones, but small ones can be far off, and in four salts with nearly degenerate d orbitals Fe's Mössbauer splittings were mostly 1.6 to 3 times too large."}, "notes": ["The gradients are for atoms at rest. Vzz is the tensor's principal value of largest size. A coupling is the size of eQVzz/h, for the isotope's tabulated quadrupole moment Q (Stone, IAEA, INDC(NDS)-0833, 2021). A site's number counts its element's sites in the structure's order.", "Spin–orbit coupling is left out, which can move the gradients at and beside Ta. In our tests it moved some heavy elements' by next to nothing, and Bi's in Bi₂Se₃ by over half.", "The gradients are those of the magnetic state, whose order, uneven filling of the orbitals or slight distortion can give a site a gradient or an asymmetry that the structure's symmetry forbids. Where it makes a site's atoms differ, the largest is given. An NQR line leaves out the hyperfine field of that order, which would split it.", "The remaining notes are on the crystal's structure and ground state.", "r²SCAN puts the magnetic metals Cr, Fe and Co too low in energy beside many of their compounds, so one that has been made can seem unstable, most of all where that element is among its competing phases.", "r²SCAN can give a metal moments that are too large, or that the real one lacks, and can choose the wrong order."], "caution": "Some of these results are doubtful; see the notes after them.", "structure": {"cell": {"a": 14.318, "b": 4.313, "c": 6.858, "beta": 118.16}, "sites": [["Ta", "4i", 0.159, 0, 0.4091], ["Ta", "4i", 0.1779, 0, 0.9296], ["Ta", "4i", 0.4801, 0, 0.2285], ["Co", "2a", 0, 0, 0], ["Ru", "2c", 0, 0, 0.5], ["Ru", "4i", 0.3336, 0, 0.3627], ["Ru", "4i", 0.3362, 0, 0.8056]], "relaxed_in": "r²SCAN", "starting_structure": "a calculated one from the Alexandria database"}, "values": {"sites": {"Ta1": {"Vzz_1e21_V_per_m2": -8.14, "asymmetry": 0.9, "isotope": "181Ta", "quadrupole_coupling_size_MHz": 624, "highest_NQR_line_MHz": 122}, "Ta2": {"Vzz_1e21_V_per_m2": 3.46, "asymmetry": 0.83, "isotope": "181Ta", "quadrupole_coupling_size_MHz": 265, "highest_NQR_line_MHz": 52.7}, "Ta3": {"Vzz_1e21_V_per_m2": 6.69, "asymmetry": 0.52, "isotope": "181Ta", "quadrupole_coupling_size_MHz": 513, "highest_NQR_line_MHz": 107}, "Co": {"Vzz_1e21_V_per_m2": 5.42, "asymmetry": 0.13, "Vzz_axis": "at 39° to its shortest bond (to Ta)", "isotope": "59Co", "quadrupole_coupling_size_MHz": 55.0, "highest_NQR_line_MHz": 11.8}, "Ru1": {"Vzz_1e21_V_per_m2": 7.87, "asymmetry": 0.08, "isotope": "101Ru", "quadrupole_coupling_size_MHz": 87.5, "highest_NQR_line_MHz": 26.2}, "Ru2": {"Vzz_1e21_V_per_m2": -4.64, "asymmetry": 0.06, "isotope": "101Ru", "quadrupole_coupling_size_MHz": 51.6, "highest_NQR_line_MHz": 15.5}, "Ru3": {"Vzz_1e21_V_per_m2": -5.14, "asymmetry": 0.12, "isotope": "101Ru", "quadrupole_coupling_size_MHz": 57.2, "highest_NQR_line_MHz": 17.1}}}, "ground_state": {"method": "r²SCAN", "program": "dft", "energy_above_hull_meV_per_atom": 34, "magnetic_order": "antiferromagnetic"}, "notes_on_the_results": {"notes": ["By Löwdin's projections, Co's d orbitals hold 7.72 electrons, and dxy + dx²−y² − (dxz + dyz)/2 − dz² is +0.09, with z along the axis of Vzz. These counts move charge from anions to cations, so they compare only between sites with like neighbours, and to about 0.03 electron. A positive imbalance makes Vzz more positive, but uneven p orbitals, which aren't counted, often outweigh it.", "At Ta1, Ta2, Ta3, Ru1, Ru2 and Ru3, a coarser mesh of k-points may change the gradient by up to a quarter, or by 0.04 × 10²¹ V/m² where it is small.", "Where the asymmetry is near 1, Vzz's sign and axis say little."]}, "run_times": {"this_property": ["r²SCAN single point with electric field gradients, 2 runs (24 atoms, spin-polarised): 99 s (225 k-points) and 2.5 min (525 k-points) on 16 vCPUs (AMD EPYC).", "r²SCAN single point (24 atoms, 225 k-points, spin-polarised): 1.7 min on 16 vCPUs (AMD EPYC).", "Together these used 94 vCPU-minutes."]}}